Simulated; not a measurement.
{"formula": "GaS2", "space_group": "P-1", "property": "band gap", "method": {"name": "HSE06, without phonons or spin–orbit coupling, but for the values that name the coupling", "program": "dft", "known_error": "In our tests on 150 semiconductors to which it gave 1 to 4 eV, HSE06 missed the measured gap by 0.3 eV on average, and was up to about 1 eV too narrow in ionic ones."}, "notes": ["HSE06's band edges were sought on its k-mesh, at points where the ground state's bands lie at or near their edges, and where its own levels pointed to a narrower gap. So a place that symmetry doesn't fix is usually taken from those bands, and is only rough.", "Coordinates of k are in the reciprocal axes of the conventional cell."], "structure": {"cell": {"a": 3.68, "b": 5.008, "c": 7.489, "alpha": 101.25, "beta": 96.86, "gamma": 96.01}, "sites": [["Ga", "2i", 0.21, 0.4938, 0.3301], ["S", "2i", 0.1502, 0.6793, 0.0863], ["S", "2i", 0.3166, 0.775, 0.6267]], "relaxed_in": "r²SCAN+rVV10", "starting_structure": "a calculated one from the Alexandria database"}, "values": {"band_gap_eV": 2.17, "gap_type": "indirect", "valence_top_at": "near k = (0.1, 0.29, 0.02)", "conduction_bottom_at": "zone-boundary point k = (0, 0.5, 0)", "least_direct_gap_eV": 2.2, "least_direct_gap_at": "zone-boundary point k = (0, 0.5, 0)", "band_gap_with_spin_orbit_eV": 2.17}, "ground_state": {"method": "r²SCAN+rVV10", "program": "dft", "energy_above_hull_meV_per_atom": 118, "band_gap_eV": 1.4, "magnetic_order": "none"}, "notes_on_the_results": {"notes": ["Spin–orbit coupling doesn't change the gap in r²SCAN on this structure, and so is taken not to change HSE06's."]}, "run_times": {"this_property": ["HSE06 single point with band energies (6 atoms, 144 k-points, bands at 6 k-points): 17 s on 16 vCPUs (AMD EPYC).", "r²SCAN single point, 2 runs (6 atoms): 6 s (72 k-points) and 11 s (280 k-points) on 4 vCPUs (AMD EPYC).", "r²SCAN single point with band energies, 3 runs (6 atoms, 72 k-points): from 6 s (bands at 15 k-points) to 14 s (bands at 236 k-points) on 4 vCPUs (AMD EPYC), summing to 27 s.", "r²SCAN+SOC single point with band energies (6 atoms, 72 k-points, with a search for the band edges over many further k-points): 10 s on 16 vCPUs (AMD EPYC).", "Together these used 10 vCPU-minutes.", "Of these, the runs added for a study of the band edges with spin–orbit coupling (methods run: r²SCAN, r²SCAN+SOC) used 5.6 vCPU-minutes.", "A calculation may also rest on runs that weren't added for it."]}}